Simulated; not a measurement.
{"formula": "MgPd14Sb", "space_group": "P4/mmm", "property": "Bader charges", "method": {"name": "r²SCAN, with Bader's analysis of the density", "program": "our DFT code", "known_error": "In our tests on over 100 crystals, our DFT code's and VASP's mean charges of an element differed by 0.01 e in the median, and by about 0.3 e at most, in perchlorates, where our DFT code's match a calculation with all the electrons."}, "notes": ["Sites are numbered by element in the order of the structure's list, and are given only where an element's atoms differ by 0.05 e or more.", "A Bader charge is not an oxidation state: in a salt it's usually smaller, and in an alloy it also counts how the atoms share the space.", "Our own script averages the atoms' charges, and gives any maximum of the density on a bond between two like atoms of a non-metal or metalloid to those atoms.", "Electrons between the atoms, as in an electride, count as an atom's unless the density has a maximum there.", "The values leave out spin–orbit coupling."], "values": {"mean_charges_e": {"Mg": 1.62, "Pd": -0.17, "Sb": 0.74}, "charges_of_unlike_sites_e": {"Pd1": -0.04, "Pd2": -0.02, "Pd3": -0.04, "Pd4": -0.32, "Pd5": -0.2}, "mean_basin_volumes_Å3": {"Mg": 5.4, "Pd": 15.9, "Sb": 16.1}}, "structure": {"cell": {"a": 5.603, "c": 7.775}, "sites": [["Mg", "1a", 0, 0, 0], ["Pd", "1b", 0, 0, 0.5], ["Pd", "1d", 0.5, 0.5, 0.5], ["Pd", "2e", 0, 0.5, 0.5], ["Pd", "2f", 0, 0.5, 0], ["Pd", "8r", 0.2496, 0.2496, 0.2495], ["Sb", "1c", 0.5, 0.5, 0]], "relaxed_in": "r²SCAN", "starting_structure": "a calculated one from the Alexandria database"}, "ground_state": {"method": "r²SCAN", "program": "our DFT code", "energy_above_hull_meV_per_atom": 13, "magnetic_order": "none"}, "run_times": {"this_property": ["Our DFT code, r²SCAN single point with Bader charges (16 atoms, 864 k-points): 27 s on 16 vCPUs (AMD EPYC)."]}}